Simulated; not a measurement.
{"formula": "BaS3", "space_group": "P2_12_12", "property": "band gap", "method": {"name": "HSE06, without phonons or spin–orbit coupling, but for the values that name the coupling", "program": "dft", "known_error": "In our tests on 150 semiconductors to which it gave 1 to 4 eV, HSE06 missed the measured gap by 0.3 eV on average, and was up to about 1 eV too narrow in ionic ones."}, "notes": ["Coordinates of k are in the reciprocal axes of the conventional cell.", "The remaining notes are on the crystal's structure and ground state.", "A real form can lie above another if it is made at high pressure or temperature. DFT can also misrank two forms, as r²SCAN puts rutile above anatase, and hcp Co above bcc."], "structure": {"cell": {"a": 8.424, "b": 9.987, "c": 5.043}, "sites": [["Ba", "2a", 0, 0, 0.0142], ["Ba", "2b", 0, 0.5, 0.9727], ["S", "4c", 0.1861, 0.2092, 0.5925], ["S", "4c", 0.2447, 0.0076, 0.5308], ["S", "4c", 0.2499, 0.2491, 0.9857]], "relaxed_in": "r²SCAN+rVV10", "starting_structure": "a calculated one from the Materials Project"}, "values": {"band_gap_eV": 1.99, "gap_type": "indirect", "valence_top_at": "zone-boundary point k = (0.5, 0, 0.5)", "conduction_bottom_at": "zone-boundary point k = (0, 0, 0.5)", "least_direct_gap_eV": 2.07, "least_direct_gap_at": "zone-boundary point k = (0, 0, 0.5)", "band_gap_with_spin_orbit_eV": 1.99}, "measured": ["Measured on BaS3 (P-421m): band gap 2.51 eV (nanostructure, diffuse reflectance).", "Measured on BaS3 (P-421m): optical gap 2.6 eV (give or take 0.1, at room temperature, from a Tauc plot of transmittance, on a polycrystalline film)."], "ground_state": {"method": "r²SCAN+rVV10", "program": "dft", "energy_above_hull_meV_per_atom": 59, "band_gap_eV": 1.24, "magnetic_order": "none"}, "notes_on_the_results": {"notes": ["Spin–orbit coupling doesn't change the gap in r²SCAN on this structure, and so is taken not to change HSE06's.", "The remaining notes are on the crystal's structure and ground state.", "The crystal lies 59 meV per atom above another structure of this formula, one from the Materials Project in space group P-42_1m."]}, "run_times": {"this_property": ["HSE06 single point with band energies (16 atoms, 32 k-points, bands at 3 k-points): 18 s on 32 vCPUs (AMD EPYC).", "r²SCAN single point, 2 runs (16 atoms): 26 s (24 k-points) and 27 s (96 k-points) on 4 vCPUs (Intel Xeon).", "r²SCAN single point with band energies (16 atoms, 24 k-points, bands at 54 k-points): 11 s on 16 vCPUs (AMD EPYC).", "r²SCAN single point with band energies, 2 runs (16 atoms, 24 k-points): 19 s (bands at 22 k-points) and 20 s (bands at 21 k-points) on 4 vCPUs (AMD EPYC).", "r²SCAN+SOC single point with band energies (16 atoms, 24 k-points, with a search for the band edges over many further k-points): 97 s on 16 vCPUs (AMD EPYC).", "Together these used 45 vCPU-minutes.", "Of these, the runs added for a study of the band edges with spin–orbit coupling (methods run: r²SCAN, r²SCAN+SOC) used 35 vCPU-minutes.", "A calculation may also rest on runs that weren't added for it."]}}